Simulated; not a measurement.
{"formula": "BiMgO3", "space_group": "P2_1/c", "property": "point defect", "of": {"defect": "Bi vacancy", "site_is_one_of": [["Bi", "2a", 0, 0, 0], ["Bi", "2d", 0.5, 0, 0.5]]}, "method": {"name": "r²SCAN supercell at one k-point, searched from several starting structures in PBEsol, corrected for its size, and set against HSE06's band edges", "program": "VASP 6.6.1, with our DFT code for the band edges and the permittivity, and pydefect 0.10.1 for the correction"}, "notes": ["Charges from +3 to −1 were calculated, in a supercell of 80 atoms whose images lie 11.2 Å apart. There, at one mean-value k-point, away from Γ, VASP relaxed ten defect structures with PBEsol, and then, with r²SCAN, the best at each charge that the defect held. A relaxation stops, often at its first step in the second functional, once it is predicted to gain under 4 meV more in the first or 8 meV in the second, and that gain is counted. One that runs out of steps may have up to 50 meV left. The size correction (after Kumagai and Oba) uses a static permittivity taken as 31 to over 200 by axis. In our DFT code's perturbation theory with r²SCAN a polar vibration is imaginary, at 73i cm⁻¹, so the crystal has no static permittivity of its own, and that vibration is taken as real and very soft.", "The band edges are HSE06's, by our DFT code, 2.4 eV apart. Aligned by the mean electrostatic potential, HSE06's valence-band top lies 0.50 eV below r²SCAN's, and its conduction-band bottom 0.20 eV above r²SCAN's, whose gap is 1.66 eV with the supercell's settings. These values leave out spin–orbit coupling, which narrows the ground state's gap by 0.14 eV. Unless it is said below, a deep level stays put while those edges move, so its depth changes by that edge's shift.", "The remaining notes are on the crystal's structure and ground state.", "The gap in r²SCAN is typically 20 to 30% too narrow, by our tests.", "With spin–orbit coupling a gap in r²SCAN is usually too narrow, so it needn't be nearer the real one than the gap without."], "caution": "Some of these results are doubtful; see the notes after them.", "structure": {"cell": {"a": 5.603, "b": 5.657, "c": 9.811, "beta": 124.61}, "sites": [["Bi", "2a", 0, 0, 0], ["Bi", "2d", 0.5, 0, 0.5], ["Mg", "4e", 0.242, 0.0213, 0.7196], ["O", "4e", 0.1278, 0.1422, 0.4613], ["O", "4e", 0.2436, 0.6895, 0.3902], ["O", "4e", 0.4135, 0.1346, 0.2716]], "relaxed_in": "r²SCAN", "starting_structure": "a guess, made by putting other elements into another crystal's structure, and relaxing or resizing it with learned potentials"}, "values": {"stable_charges": null, "transition_levels": null, "formation_energy_with_fermi_level_at_valence_band_top_eV": null, "formation_energy_with_fermi_level_in_mid_gap_eV": null}, "ground_state": {"method": "r²SCAN", "program": "our DFT code", "energy_above_hull_meV_per_atom": 117, "magnetic_order": "none"}, "notes_on_the_results": {"notes": ["By its imaginary polar vibration the perfect crystal would distort at 0 K, and these numbers are for the undistorted form.", "The defect's levels aren't settled, since at a charge of +3, +1 and −1 the whole cell rearranged. Started from the same rearrangement, the perfect supercell falls by 4.90 eV in PBEsol, so at the search's rough settings the crystal itself isn't stable.", "These further numbers aren't settled. States at a charge of +3 and −1 aren't counted, since the whole cell rearranged. If they are counted, then by r²SCAN's own states, at +3 and −1, (+3/−1) lies 0.10 eV above the valence-band top. A rearranged cell's energy may include the 4.90 eV that the perfect supercell gains too. The formation energy in mid-gap is then −2.94 eV, under the conditions of growth that favour the defect most.", "The remaining notes are on the crystal's structure and ground state.", "Another structure of this formula, one built by analogy with a form of BaBiO₃, in space group R-3, lies 18 meV per atom below the crystal."], "on_the_method": {"known_error": "This sort of defect wasn't checked systematically, but donors' levels deeper than 0.1 eV were 0.4 eV from measured ones on average, and anion vacancies' 0.6 eV; formation energies were 0.5 eV off for Schottky and Frenkel pairs, nearly all in halides, and a like calculation of neutral oxygen vacancies was 0.8 eV off."}}, "run_times": {"this_property": ["Our DFT code, r²SCAN single point (20 atoms, 36 k-points): 11 s on 4 vCPUs (Intel Xeon).", "Our DFT code, HSE06 single point with band energies (20 atoms, 32 k-points, bands at 3 k-points): 1.8 min on 16 vCPUs (Intel Xeon).", "Our DFT code, r²SCAN single point with band energies (20 atoms, 80 k-points, bands at 4 k-points): 21 s on 4 vCPUs (Intel Xeon).", "Our DFT code, r²SCAN DFPT Γ-point phonons, permittivity and Born charges with their ground state (20 atoms, 75 k-points, further k-points of its own for the field's response): 86 s on 16 vCPUs (AMD EPYC).", "pydefect, finite-size charge corrections, 13 runs: 2 to 3 s each on 4 vCPUs, summing to 27 s.", "Its runs, timed or not, include those on the perfect crystal, and any on an element, but not those behind its hull of competing phases."]}}